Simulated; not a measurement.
{"formula": "LaPuNI2Br", "space_group": "C2/m", "property": "band gap", "method": {"name": "HSE06, without phonons or spin–orbit coupling", "program": "dft", "known_error": "We have no test on such magnets, and in our tests on four magnetic dioxides of actinides HSE06 missed the measured gap by 0.3 eV on average."}, "notes": ["Whether the gap is direct is judged in the zone of the magnetic cell, which is twice as large as the crystal's primitive cell and folds its bands.", "Spin–orbit coupling, which is left out, splits a partly filled f shell, and may change this gap markedly.", "The remaining notes are on the crystal's structure and ground state.", "A partly filled 5f shell has several states in r²SCAN, and a calculation can end in one that is up to 0.1 eV per atom above the lowest, with another gap and another ranking of the magnetic orders.", "r²SCAN puts the filled 5f levels of plutonium too high and the empty ones too low, so the real gap may be much wider than r²SCAN's, as it was by 1.5 to 2 eV in our tests of three dioxides.", "r²SCAN+rVV10 can choose the wrong magnetic order, or give one to a crystal that really has none."], "caution": "The crystal's structure or ground state is in some doubt; see the notes after the results.", "structure": {"cell": {"a": 17.609, "b": 4.137, "c": 11.541, "beta": 119.25}, "sites": [["La", "4i", 0.1282, 0, 0.2766], ["Pu", "4i", 0.4196, 0, 0.043], ["N", "4i", 0.4337, 0, 0.8577], ["I", "4i", 0.0601, 0, 0.7336], ["I", "4i", 0.3432, 0, 0.4781], ["Br", "4i", 0.2154, 0, 0.1047]], "relaxed_in": "r²SCAN+rVV10", "starting_structure": "a calculated one from the Open Quantum Materials Database"}, "values": {"band_gap_eV": 2.02, "gap_type": "indirect, but nearly direct", "least_direct_gap_eV": 2.03, "band_gap_with_spin_orbit_eV": null}, "ground_state": {"method": "r²SCAN+rVV10", "program": "dft", "energy_above_hull_meV_per_atom": null, "band_gap_eV": 0.77, "band_gap_with_spin_orbit_eV": 0.55, "magnetic_order": "antiferromagnetic"}, "notes_on_the_results": {"notes": ["HSE06 with spin–orbit coupling isn't set up here for magnets. The change that the coupling makes in r²SCAN+rVV10 would leave a gap of 1.80 eV, but what it does to this partly filled shell there needn't hold in HSE06.", "The remaining notes are on the crystal's structure and ground state.", "The ground state's moments on plutonium are the spins alone, without the orbital moments that spin–orbit coupling brings. The real moments on plutonium, and their order, may be quite different, or they may vanish.", "The ground state's band edges weren't searched for again with spin–orbit coupling, so its gap with that may be too wide.", "A run with spin–orbit coupling can settle in several states, so it was started both afresh and from the saved density of a run without the coupling. The two ended 4 meV per Pu atom apart, which is too close to rank. The values with the coupling are those of the fresh start, and the start from the density had a gap of 0.48 eV. These starts can't rule out a still lower state. Each run that read the density was on the DFT code, and its time includes a repeat of the run that saved it."]}, "run_times": {"this_property": ["HSE06 single point with band energies, 2 runs (24 atoms, 15 k-points, bands at 10 k-points, spin-polarised): 31 min each on 32 vCPUs (Intel Xeon).", "PBEsol+U single point, 2 runs (24 atoms, 4 k-points, spin-polarised): 30 to 63 s each on 4 vCPUs (Intel Xeon).", "PBEsol+U single point (24 atoms, 4 k-points, spin-polarised): 1.9 min on 16 vCPUs (Intel Xeon).", "PBEsol+U search for the lowest filling of the orbitals (24 atoms, 4 k-points, spin-polarised, light settings): 5.3 min on 4 vCPUs (Intel Xeon).", "Together these used 34 vCPU-hours."]}}